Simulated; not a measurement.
{"formula": "SnSi(PO4)2", "space_group": "C2/m", "property": "phonon spectrum", "method": {"name": "harmonic phonons by finite displacements in r²SCAN", "program": "Our DFT code for the forces and phonopy 4.13 for the dynamical matrices, with our own scripts for the force constants, their interpolation and the sums", "known_error": "In our tests of r²SCAN, 11 of 136 crystals with a measured structure had an imaginary mode, and in 7 crystals whose lowest mode was at 20i to 73i cm⁻¹, VASP's lay within 9 cm⁻¹ of it. Those tests had phonopy's usual interpolation, and not this one, which hasn't been tested against measurement. It's least sure for the softest sound waves, which it can make too stiff or too soft, above all in layers, chains or molecules."}, "notes": ["The force constants are from frozen waves at 6 distinct wavevectors, on a superlattice that is at least 9 Å across.", "The LO–TO splitting is from Born charges and ε∞ found by perturbation theory in our DFT code with r²SCAN.", "The optical frequencies at Γ are without the shift of the longitudinal modes.", "The zone's boundary is listed only where a wave doubles the cell.", "A negative frequency is an imaginary one.", "Wavevectors q are in the reciprocal axes of the conventional cell.", "The values leave out spin–orbit coupling.", "The remaining notes are on the crystal's structure and ground state.", "The gap in r²SCAN is typically 20 to 30% too narrow, by our tests."], "caution": "Some of these results are doubtful; see the notes after them.", "structure": {"cell": {"a": 7.768, "b": 4.988, "c": 7.259, "beta": 93.33}, "sites": [["Sn", "2a", 0, 0, 0], ["Si", "2c", 0, 0, 0.5], ["P", "4i", 0.3625, 0, 0.7018], ["O", "4i", 0.2191, 0, 0.5504], ["O", "4i", 0.3076, 0, 0.8981], ["O", "8j", 0.0237, 0.2477, 0.3245]], "relaxed_in": "r²SCAN", "starting_structure": "a calculated one from the Alexandria database"}, "values": {"has_imaginary_modes": true, "most_imaginary_frequency_cm-1": -87, "most_imaginary_at": "q = (1/2, 1/2, 0)", "highest_frequency_cm-1": 1247, "optical_frequencies_at_gamma_cm-1": [-86, -46, 87, 102, 195, 202, 214, 217, 244, 288, 297, 412, 418, 427, 465, 486, 490, 511, 541, 552, 578, 593, 619, 673, 716, 948, 979, 1009, 1020, 1068, 1071, 1147, 1210], "highest_longitudinal_frequency_at_gamma_cm-1": 1247, "frequencies_at_zone_boundary_cm-1": {"q = (1/2, 1/2, 0)": [-87, -16, 40, 103, 143, 158, 178, 211, 228, 296, 297, 302, 342, 358, 364, 391, 394, 408, 446, 492, 508, 544, 551, 588, 610, 638, 661, 744, 972, 1000, 1026, 1031, 1083, 1102, 1148, 1218], "q = (1/2, 1/2, 1/2)": [-74, 51, 72, 87, 148, 160, 170, 202, 226, 295, 296, 328, 345, 345, 369, 388, 397, 402, 449, 498, 504, 540, 549, 568, 618, 654, 658, 747, 973, 999, 1025, 1041, 1071, 1099, 1153, 1211], "q = (1, 0, 1/2)": [-61, -28, 81, 102, 117, 149, 152, 198, 205, 238, 286, 350, 351, 356, 372, 401, 412, 415, 433, 438, 519, 543, 548, 583, 615, 632, 650, 787, 952, 987, 1021, 1047, 1081, 1098, 1158, 1213], "q = (0, 0, 1/2)": [-60, -47, 64, 75, 76, 115, 132, 178, 181, 210, 221, 269, 283, 308, 401, 428, 438, 470, 480, 496, 501, 546, 551, 577, 625, 657, 670, 758, 946, 981, 1006, 1024, 1066, 1089, 1201, 1239], "q = (1, 0, 0)": [-48, -46, 35, 73, 103, 151, 171, 184, 206, 227, 306, 352, 355, 364, 369, 399, 400, 412, 439, 459, 494, 544, 551, 582, 594, 625, 671, 784, 953, 985, 1020, 1048, 1077, 1100, 1153, 1227]}, "dispersion_cm-1": {"(ζ, 0, 0)": {"ζ = 0": [-46, 0, 0, 0, 59, 95, 102, 195, 202, 217, 234, 244, 288, 297, 412, 418, 427, 486, 490, 504, 511, 552, 560, 578, 619, 637, 673, 720, 948, 979, 1009, 1035, 1071, 1101, 1210, 1214], "ζ = 1/2*": [-42, 24, 71, 72, 103, 111, 139, 195, 205, 225, 270, 280, 314, 322, 381, 420, 434, 441, 463, 471, 527, 555, 564, 570, 586, 624, 678, 758, 950, 983, 1025, 1038, 1077, 1100, 1172, 1224], "ζ = 1": [-48, -46, 35, 73, 103, 151, 171, 184, 206, 227, 306, 352, 355, 364, 369, 399, 400, 412, 439, 459, 494, 544, 551, 582, 594, 625, 671, 784, 953, 985, 1020, 1048, 1077, 1100, 1153, 1227]}, "(0, ζ, 0)": {"ζ = 0": [-86, 0, 0, 0, 82, 87, 102, 199, 202, 214, 217, 244, 288, 298, 412, 418, 465, 486, 489, 511, 541, 552, 558, 578, 593, 620, 673, 716, 948, 1009, 1020, 1068, 1071, 1113, 1147, 1210], "ζ = 1/2*": [-67, 30, 51, 89, 153, 166, 186, 217, 250, 263, 278, 315, 330, 351, 358, 380, 400, 428, 467, 490, 523, 526, 536, 585, 626, 635, 660, 740, 986, 990, 1026, 1057, 1066, 1101, 1147, 1209], "ζ = 1": [-48, -46, 35, 73, 103, 151, 171, 184, 206, 227, 306, 352, 355, 364, 369, 399, 400, 412, 439, 459, 494, 544, 551, 582, 594, 625, 671, 784, 953, 985, 1020, 1048, 1077, 1100, 1153, 1227]}, "(0, 0, ζ)": {"ζ = 0": [-70, -46, 0, 0, 0, 102, 189, 195, 202, 214, 217, 244, 288, 297, 412, 427, 430, 466, 486, 490, 511, 545, 552, 578, 619, 655, 673, 756, 948, 979, 1009, 1022, 1071, 1081, 1210, 1232], "ζ = 1/4*": [-64, -45, 39, 44, 68, 93, 164, 191, 195, 212, 217, 258, 285, 303, 407, 427, 434, 468, 483, 492, 507, 545, 552, 577, 622, 656, 671, 757, 947, 980, 1008, 1023, 1068, 1086, 1205, 1236], "ζ = 1/2": [-60, -47, 64, 75, 76, 115, 132, 178, 181, 210, 221, 269, 283, 308, 401, 428, 438, 470, 480, 496, 501, 546, 551, 577, 625, 657, 670, 758, 946, 981, 1006, 1024, 1066, 1089, 1201, 1239]}}, "density_of_states": {"bin_width_cm-1": 100, "percent_of_modes": [8, 9, 12, 11, 12, 12, 8, 3, 0, 5, 10, 4, 3], "percent_imaginary": 3.3}, "mean_frequency_cm-1": null, "zero_point_energy_meV_per_atom": null, "vibrational_entropy_J_per_K_mol_atoms": null, "isochoric_heat_capacity_J_per_K_mol_atoms": null}, "ground_state": {"method": "r²SCAN", "program": "our DFT code", "energy_above_hull_meV_per_atom": 48, "magnetic_order": "none"}, "notes_on_the_results": {"notes": ["For the interpolation, each force constant, apart from the dipoles' part, which is summed by Ewald's method, is shared among its pair's periodic images, with weights that fall as the seventh power of their distance, and the shares are then adjusted to meet Born and Huang's conditions of rotational invariance and zero stress. That leaves the modes at the superlattice's own wavevectors as they were calculated.", "There are imaginary modes at 6 of the 6 wavevectors that were calculated. The lowest calculated mode is 87i cm⁻¹ at q = (1/2, 1/2, 0). It has 77% of its kinetic energy on Sn and 20% on O. Sn moves furthest. So the crystal would distort at 0 K, unless zero-point motion prevents it. Heat can make such a structure stable, which harmonic phonons can't show.", "The sums over the modes don't count as values, since they need every mode to be real. With every imaginary mode, which is 3.3% of all, taken as a real one of the same size, the sums over the zone give a mean frequency of 516 cm⁻¹, a zero-point energy of 96.0 meV per atom, and at 298 K an entropy of 16.6 and a heat capacity of 15.6 J/(K·mol of atoms). The lowest gap in the spectrum runs from 787 to 946 cm⁻¹.", "The dispersion's lines are in the reciprocal axes of the conventional cell, and run from Γ up to the wave that doubles the primitive cell. A point with * is interpolated, which is least sure for the lowest branches, and can make a real mode imaginary, or an imaginary one real. At ζ = 0 the longitudinal modes have their shift for that direction. On a superlattice under 10 Å across, a low mode with * can be off by half or more, as one was in our test of HfVGe."]}, "run_times": {"this_property": ["Our DFT code, r²SCAN single point, 27 runs (12 atoms, 128 k-points): 8 to 27 s each on 4 vCPUs (AMD EPYC), summing to 8.0 min.", "Our DFT code, r²SCAN single point, 74 runs (24 atoms, 64 k-points): 9 to 16 s each on 16 vCPUs (AMD EPYC), summing to 14 min.", "Our DFT code, r²SCAN DFPT permittivity and Born charges with their ground state (12 atoms, 75 k-points, further k-points of its own for the field's response): 11 s on 16 vCPUs (AMD EPYC).", "phonopy, phonon spectrum and thermal properties from given force constants (12 atoms): 4 s on 4 vCPUs (AMD EPYC).", "phonopy, phonon spectrum and thermal properties from given force constants (12 atoms): 32 s on 1 vCPU (Intel Xeon).", "phonopy, phonon density of states from given force constants (12 atoms): 11 s on 1 vCPU (Intel Xeon).", "phonopy, phonon dispersion from given force constants (12 atoms): 1 s on 1 vCPU (Intel Xeon).", "Together these used 4.4 vCPU-hours."]}}